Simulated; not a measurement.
{"formula": "Y2CoGa", "space_group": "P2_1/m", "property": "magnetic ground state among collinear orders", "method": {"name": "r²SCAN", "program": "dft", "known_error": "On metals of V to Ni other than oxides and halides in our tests, it told rightly whether a magnet has a net moment or is an antiferromagnet in 82 of 96, made strong magnets' net moments 14% too large on average, and gave moments to 13 of 22 that have no magnetic order. Its competing phases and elements may have used any of our builds. Put on one zero, their energies agreed within 0.13 meV per atom in nine of ten, but about one magnetic run in fifty ended in another state."}, "notes": ["The moments are spins alone, and a site's is that within a sphere whose radius is about 0.4 of its atom's shortest bond.", "A label such as Y1 counts that element's sites, in the structure's order.", "r²SCAN puts the magnetic metals Cr, Fe and Co too low in energy beside many of their compounds, so one that has been made can seem unstable, most of all where that element is among its competing phases.", "Plain r²SCAN's moments in the antiferromagnetic metals that we tested were about right where the measured ones are large, but 1 to 2 μB too high where those are about 2 μB or less. Plain r²SCAN also gives moments, small or large, to many metals that have no magnetic order."], "caution": "Some of these results are doubtful; see the notes after them.", "structure": {"cell": {"a": 5.969, "b": 3.744, "c": 8.479, "beta": 109.87}, "sites": [["Y", "2e", 0.2008, 0.25, 0.4111], ["Y", "2e", 0.7324, 0.25, 0.9418], ["Co", "2e", 0.1241, 0.25, 0.7892], ["Ga", "2e", 0.653, 0.25, 0.2844]], "relaxed_in": "r²SCAN", "starting_structure": "a calculated one from the Alexandria database"}, "values": {"magnetic_order": "antiferromagnetic", "kind_of_order_is_decided_in_this_method": true, "net_moment_μB_per_formula_unit": 0.0, "site_moments_μB": {"Y1": [0.12, -0.12], "Y2": [0.04, -0.04], "Co": [1.34, -1.34]}, "list_of_orders": [{"order": "the ground state's order (spins opposed in none of the Co–Co pairs at 3.72 Å, all at 4.71 Å, none at 4.98 Å and none at 5.05 Å)", "energy_meV_per_magnetic_atom": -9.3}, {"order": "parallel spins", "energy_meV_per_magnetic_atom": 0}, {"order": "spins opposed in none of the Co–Co pairs at 3.72 Å, all at 4.71 Å, none at 4.98 Å and all at 5.05 Å", "energy_meV_per_magnetic_atom": 7.3}, {"order": "spins opposed in none of the Co–Co pairs at 3.72 Å, all at 4.71 Å, all at 4.98 Å and all at 5.05 Å", "energy_meV_per_magnetic_atom": 7.5}, {"order": "spins opposed in all of the Co–Co pairs at 3.72 Å, half at 4.71 Å, half at 4.98 Å and half at 5.05 Å", "energy_meV_per_magnetic_atom": 54}]}, "ground_state": {"method": "r²SCAN", "program": "dft", "energy_above_hull_meV_per_atom": 113}, "notes_on_the_results": {"notes": ["By their coarse meshes of k-points, the list's energies can be several meV off.", "Spins are parallel out to 3.74 Å, and opposed in all of the Co–Co pairs at 4.70 Å and in none at 4.98 Å. The spins form (1 0 −1) layers 1.8 to 3.7 Å apart, two up and two down.", "This is the lowest state found from 11 collinear starts. The list's distances and energies, per Co, are from rougher runs with fewer k-points, on the structure relaxed from parallel spins. With the two compared states relaxed and with the full k-points, this state lies 11.7 meV per Co below parallel spins. The list leaves out further states, from +12.5 up."]}}